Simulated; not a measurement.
{"material": "amorphous Al₀.₉Ge₀.₁O₁.₅₅ on Ge", "family": "amorphous insulators on silicon, germanium and other cubic channels", "design": {"channel": "Ge", "host": "Al", "guest": "Ge", "share": 0.1, "nitrogen": 0}, "what": "one cell of amorphous Al₀.₉Ge₀.₁O₁.₅₅", "formula": "Al44Ge5O76", "method": "Quenched from the melt with the learned potential PET-MAD, which also gave the vibrations, and relaxed with its cell in r²SCAN (our DFT code). The gap with vibrations is from one snapshot, so its difference from the gap at rest is noisy. A gap is at Γ. It passes over one filled level for every 20 anions, and up to as many empty ones that are spread over fewer than ten atoms. Our DFT code is version 0.2.0, and VASP is version 6.6.1, in our patched build r10. PET-MAD gives forces in two ways, as the gradient of its energy and by a quicker direct prediction, which needn't agree with it. This cell was quenched with the gradient, and the glasses in the method's own check against measurements with the direct forces. The optical permittivity is from r²SCAN in VASP.", "check_against_measurements": {"summary": "This method failed its check, against internal photoemission from one group on 12 channels and photoemission from seven groups on silicon. Between channels, a change in the insulator's conduction edge over the channel's valence edge was 0.68 eV off (root mean square), where 0.5 was allowed and predicting no change gives 0.70. A change of insulator was 0.69 eV off for electrons, against 0.64, and 0.87 for holes, against 0.92. Without silica, both were about twice as far off as predicting no change. Against internal photoemission, the conduction edges of insulators other than silica lay 0.5 eV too low on silicon, on average, and 0.5 eV too high on germanium. Barriers for holes were 0.7 eV too high on average, and Al₂O₃'s and HfO₂'s on silicon 0.9 to 2.3 eV too high. Nine of the alloy channels weren't compared, SiGe among them. The channel's gap, which the barrier for electrons subtracts, is unchecked, as are the density, the permittivity and the bonds.", "properties": {}}, "caveats": ["By our own rule, a cell is partly crystallised if its cations' strongest Bragg peak is over half a perfect crystal's. Glassy ones have 0.15 to 0.4 of it, and some lie between.", "The hybrid's gaps of these glasses can miss those of real films by about 2 eV either way. Silica's is 9.9 eV against a measured 8.9 (Afanas'ev and Stesmans, 2000)."], "quench_ps": 13.8, "partly_crystallised": false, "density_g_cm3": 3.088, "optical_permittivity_zz": 2.706, "gap_ev": {"r2scan": 3.752, "hse06": 4.882, "dielectric_dependent_pbe0": 6.856, "dielectric_dependent_pbe0_with_vibrations": 6.471}, "cations": {"Al": {"anions_around": 4.409, "median_bond_angstrom": 1.805}, "Ge": {"anions_around": 4.4, "median_bond_angstrom": 1.779}}, "largest_force_left_ev_angstrom": 0.055, "structure_from_learned_potential": {"lattice_angstrom": [[11.439, 0.0, 0.0], [0.0, 11.439, 0.0], [0.0, 0.0, 11.439]], "sites_fractional": [["Al", 0.5737, 0.9303, 0.4984], ["O", 0.7367, 0.0478, 0.1831], ["O", 0.4387, 0.9762, 0.191], ["O", 0.9667, 0.2795, 0.4658], ["Al", 0.0395, 0.4271, 0.7913], ["Al", 0.737, 0.0515, 0.9318], ["O", 0.5167, 0.3212, 0.9401], ["Al", 0.1564, 0.0429, 0.6472], ["Al", 0.6812, 0.6929, 0.6363], ["Al", 0.0235, 0.1817, 0.8397], ["Al", 0.5568, 0.3023, 0.4295], ["O", 0.9244, 0.5196, 0.7377], ["O", 0.4061, 0.2841, 0.4578], ["O", 0.1781, 0.7143, 0.9925], ["O", 0.825, 0.7133, 0.724], ["Al", 0.7343, 0.5187, 0.0456], ["Al", 0.4436, 0.5492, 0.6439], ["O", 0.1935, 0.3696, 0.4652], ["Al", 0.5261, 0.3396, 0.0994], ["Al", 0.7941, 0.3123, 0.8795], ["O", 0.7192, 0.0188, 0.7796], ["Al", 0.2096, 0.074, 0.9796], ["O", 0.9038, 0.0692, 0.8857], ["O", 0.9561, 0.9581, 0.1172], ["O", 0.923, 0.2692, 0.1347], ["O", 0.8026, 0.4129, 0.5323], ["O", 0.6038, 0.6093, 0.0074], ["Ge", 0.7845, 0.905, 0.154], ["O", 0.4923, 0.191, 0.1094], ["O", 0.2594, 0.4842, 0.3124], ["O", 0.6302, 0.8427, 0.6219], ["O", 0.9986, 0.3876, 0.2934], ["O", 0.4716, 0.0492, 0.5435], ["Al", 0.8937, 0.6392, 0.2352], ["O", 0.2219, 0.8067, 0.756], ["O", 0.6782, 0.3774, 0.119], ["O", 0.7967, 0.9064, 0.9881], ["O", 0.3365, 0.5599, 0.5338], ["O", 0.024, 0.5241, 0.5099], ["Al", 0.4233, 0.0648, 0.6928], ["Al", 0.3098, 0.7398, 0.0822], ["O", 0.1424, 0.926, 0.5468], ["O", 0.8347, 0.5396, 0.3513], ["Al", 0.8067, 0.5871, 0.8257], ["Al", 0.9365, 0.8134, 0.7062], ["Al", 0.4078, 0.13, 0.4089], ["Ge", 0.102, 0.2802, 0.5457], ["Al", 0.7701, 0.2464, 0.1367], ["Al", 0.5367, 0.3168, 0.7859], ["Al", 0.3107, 0.339, 0.3444], ["O", 0.4104, 0.8189, 0.0062], ["O", 0.3179, 0.5854, 0.0857], ["O", 0.4624, 0.9233, 0.7519], ["O", 0.7835, 0.6333, 0.5368], ["O", 0.8215, 0.7732, 0.218], ["O", 0.5508, 0.6317, 0.5548], ["Al", 0.9283, 0.6094, 0.6094], ["O", 0.4802, 0.8394, 0.4112], ["O", 0.4312, 0.6468, 0.3149], ["Al", 0.4893, 0.1561, 0.9509], ["Al", 0.9561, 0.9418, 0.9618], ["O", 0.7892, 0.2203, 0.3001], ["O", 0.2785, 0.0633, 0.7249], ["O", 0.0403, 0.6634, 0.2409], ["O", 0.4313, 0.6587, 0.7688], ["Al", 0.616, 0.9059, 0.764], ["Al", 0.7111, 0.5251, 0.452], ["O", 0.7771, 0.4562, 0.9146], ["Al", 0.1389, 0.7564, 0.3006], ["Al", 0.6971, 0.758, 0.9945], ["O", 0.3181, 0.1989, 0.2801], ["O", 0.9457, 0.3137, 0.8575], ["O", 0.0981, 0.9044, 0.3157], ["O", 0.8099, 0.6625, 0.9635], ["Ge", 0.9311, 0.435, 0.4252], ["O", 0.6013, 0.4413, 0.4007], ["Al", 0.1498, 0.0174, 0.4146], ["O", 0.106, 0.4536, 0.0799], ["Al", 0.8696, 0.0519, 0.7139], ["Al", 0.1777, 0.7772, 0.5707], ["O", 0.0446, 0.1123, 0.3139], ["Ge", 0.7528, 0.2862, 0.6139], ["Ge", 0.1399, 0.8095, 0.8812], ["O", 0.0366, 0.7238, 0.6291], ["O", 0.6943, 0.3142, 0.7583], ["Al", 0.0731, 0.0082, 0.2024], ["O", 0.3593, 0.0812, 0.989], ["Al", 0.9791, 0.4164, 0.1404], ["Al", 0.6885, 0.0989, 0.3273], ["O", 0.5513, 0.1684, 0.3411], ["Al", 0.3596, 0.112, 0.156], ["O", 0.689, 0.9825, 0.4186], ["Al", 0.1849, 0.5456, 0.9971], ["O", 0.1381, 0.1918, 0.9301], ["O", 0.4374, 0.4039, 0.2039], ["O", 0.4928, 0.1668, 0.7869], ["O", 0.8649, 0.5242, 0.1328], ["Al", 0.4305, 0.6906, 0.4615], ["O", 0.1453, 0.5136, 0.8547], ["O", 0.9872, 0.8203, 0.8553], ["Al", 0.9495, 0.2328, 0.2993], ["O", 0.2741, 0.7947, 0.2237], ["O", 0.1585, 0.1393, 0.5219], ["O", 0.1239, 0.948, 0.9473], ["O", 0.8587, 0.1922, 0.6571], ["Al", 0.51, 0.9217, 0.0613], ["O", 0.2017, 0.0565, 0.1348], ["O", 0.6578, 0.5911, 0.7602], ["O", 0.3055, 0.0043, 0.3817], ["Al", 0.3747, 0.5401, 0.2261], ["O", 0.3382, 0.7763, 0.5767], ["O", 0.7462, 0.2021, 0.9816], ["Al", 0.3787, 0.8881, 0.3035], ["O", 0.6355, 0.8403, 0.1122], ["O", 0.5837, 0.0261, 0.9668], ["O", 0.1769, 0.6922, 0.4368], ["O", 0.0342, 0.0807, 0.7244], ["Al", 0.3752, 0.7981, 0.7236], ["O", 0.6364, 0.2348, 0.5406], ["Al", 0.5549, 0.645, 0.8625], ["Al", 0.2051, 0.532, 0.4523], ["O", 0.0932, 0.3213, 0.6897], ["O", 0.6167, 0.7917, 0.867], ["O", 0.8873, 0.9294, 0.6339], ["O", 0.4724, 0.418, 0.7022]]}, "structure_after_r2scan": {"lattice_angstrom": [[11.213, -0.097, 0.07], [-0.097, 11.493, 0.21], [0.07, 0.21, 11.546]], "sites_fractional": [["Al", 0.5682, 0.9262, 0.5], ["O", 0.7313, 0.0406, 0.1852], ["O", 0.4374, 0.9773, 0.1894], ["O", 0.9633, 0.2793, 0.4685], ["Al", 0.0467, 0.4288, 0.7918], ["Al", 0.7373, 0.0525, 0.9281], ["O", 0.5132, 0.3242, 0.9404], ["Al", 0.1612, 0.0396, 0.6435], ["Al", 0.6878, 0.6917, 0.6378], ["Al", 0.0309, 0.1915, 0.8176], ["Al", 0.5616, 0.2951, 0.433], ["O", 0.9323, 0.5237, 0.7392], ["O", 0.4059, 0.2799, 0.4547], ["O", 0.1728, 0.7132, 0.9921], ["O", 0.8256, 0.7157, 0.7265], ["Al", 0.735, 0.5188, 0.0453], ["Al", 0.4437, 0.5487, 0.6426], ["O", 0.1959, 0.3702, 0.4677], ["Al", 0.5233, 0.3407, 0.0984], ["Al", 0.7968, 0.3148, 0.8822], ["O", 0.7167, 0.0159, 0.7786], ["Al", 0.2059, 0.0802, 0.9813], ["O", 0.9021, 0.0701, 0.881], ["O", 0.9508, 0.9598, 0.1162], ["O", 0.9236, 0.2742, 0.1372], ["O", 0.8028, 0.4157, 0.5411], ["O", 0.5989, 0.6024, 0.0067], ["Ge", 0.78, 0.9019, 0.1517], ["O", 0.4948, 0.1921, 0.112], ["O", 0.261, 0.4866, 0.3114], ["O", 0.6254, 0.8355, 0.6223], ["O", 0.9943, 0.3907, 0.2956], ["O", 0.4688, 0.0446, 0.5442], ["Al", 0.8878, 0.6385, 0.2385], ["O", 0.225, 0.8132, 0.7595], ["O", 0.6776, 0.3751, 0.117], ["O", 0.7943, 0.9045, 0.9874], ["O", 0.3405, 0.56, 0.529], ["O", 0.0278, 0.5235, 0.507], ["Al", 0.4294, 0.0678, 0.6948], ["Al", 0.3037, 0.7425, 0.083], ["O", 0.1455, 0.9251, 0.5464], ["O", 0.83, 0.5413, 0.3568], ["Al", 0.8111, 0.5881, 0.8272], ["Al", 0.9404, 0.8152, 0.7033], ["Al", 0.4037, 0.1283, 0.4094], ["Ge", 0.1021, 0.277, 0.546], ["Al", 0.7684, 0.2445, 0.1356], ["Al", 0.5341, 0.3193, 0.7879], ["Al", 0.3189, 0.341, 0.3365], ["O", 0.4012, 0.8278, 0.004], ["O", 0.3212, 0.5898, 0.0838], ["O", 0.4632, 0.9235, 0.7517], ["O", 0.7916, 0.6346, 0.5399], ["O", 0.8156, 0.7708, 0.219], ["O", 0.5619, 0.6236, 0.5476], ["Al", 0.9357, 0.6082, 0.6064], ["O", 0.4775, 0.8372, 0.4092], ["O", 0.4415, 0.6449, 0.3098], ["Al", 0.492, 0.1591, 0.9544], ["Al", 0.9557, 0.9455, 0.9602], ["O", 0.7861, 0.2142, 0.2982], ["O", 0.2813, 0.0706, 0.7206], ["O", 0.0373, 0.6637, 0.2449], ["O", 0.4329, 0.6549, 0.7653], ["Al", 0.6177, 0.9, 0.7604], ["Al", 0.7033, 0.53, 0.462], ["O", 0.7836, 0.4569, 0.9184], ["Al", 0.1342, 0.7586, 0.302], ["Al", 0.6941, 0.7569, 0.9936], ["O", 0.3158, 0.1993, 0.2796], ["O", 0.9497, 0.3162, 0.8567], ["O", 0.0923, 0.9049, 0.3174], ["O", 0.8085, 0.6623, 0.9629], ["Ge", 0.9276, 0.4357, 0.4273], ["O", 0.6054, 0.4351, 0.4038], ["Al", 0.1449, 0.0176, 0.4134], ["O", 0.1057, 0.4586, 0.0783], ["Al", 0.8709, 0.0492, 0.7151], ["Al", 0.1826, 0.7767, 0.5654], ["O", 0.0385, 0.1118, 0.3155], ["Ge", 0.7528, 0.2863, 0.6213], ["Ge", 0.142, 0.8167, 0.8836], ["O", 0.0408, 0.7249, 0.6277], ["O", 0.6955, 0.3201, 0.7625], ["Al", 0.0643, 0.011, 0.205], ["O", 0.3575, 0.0879, 0.993], ["Al", 0.9772, 0.4217, 0.1434], ["Al", 0.6874, 0.0906, 0.3264], ["O", 0.5526, 0.1643, 0.346], ["Al", 0.3566, 0.1139, 0.1575], ["O", 0.6897, 0.977, 0.4228], ["Al", 0.1893, 0.5482, 0.9924], ["O", 0.1385, 0.1928, 0.9179], ["O", 0.4334, 0.4028, 0.204], ["O", 0.4961, 0.1684, 0.7906], ["O", 0.8616, 0.5269, 0.1375], ["Al", 0.4348, 0.6851, 0.4545], ["O", 0.1586, 0.5116, 0.8511], ["O", 0.9883, 0.8283, 0.8515], ["Al", 0.947, 0.2351, 0.3012], ["O", 0.2718, 0.7949, 0.2235], ["O", 0.1579, 0.1382, 0.5176], ["O", 0.1252, 0.9488, 0.9538], ["O", 0.8608, 0.1941, 0.667], ["Al", 0.5056, 0.9229, 0.0613], ["O", 0.1945, 0.0633, 0.1357], ["O", 0.6592, 0.5864, 0.7611], ["O", 0.3035, 0.0021, 0.3788], ["Al", 0.3791, 0.5432, 0.2229], ["O", 0.3423, 0.7713, 0.5795], ["O", 0.747, 0.2009, 0.983], ["Al", 0.376, 0.8886, 0.3024], ["O", 0.6287, 0.835, 0.1093], ["O", 0.5834, 0.0289, 0.9703], ["O", 0.1816, 0.6943, 0.4351], ["O", 0.0375, 0.0764, 0.7203], ["Al", 0.3775, 0.7965, 0.7233], ["O", 0.6349, 0.2311, 0.5513], ["Al", 0.5552, 0.6385, 0.8615], ["Al", 0.2059, 0.5308, 0.4497], ["O", 0.0914, 0.3134, 0.6917], ["O", 0.6147, 0.7861, 0.8654], ["O", 0.8856, 0.9311, 0.6329], ["O", 0.4665, 0.4164, 0.7015]]}, "run_times": ["r²SCAN and HSE06 on the channel's crystal in our DFT code (8 atoms): 44 s on 16 vCPUs (Intel Xeon).", "melt and quench of the insulator on the channel with PET-MAD, 10 runs (257 atoms): 983 to 1,612 s each on 16 vCPUs (AMD EPYC).", "r²SCAN relaxation of the stack in our DFT code, 10 runs (257 atoms): 194 to 451 s each on 16 vCPUs (AMD EPYC, Intel Xeon).", "melt, quench and vibrations of the glass with PET-MAD, on its energy's gradient, 6 runs (125 atoms): 3,855 to 4,158 s each on 4 vCPUs (AMD EPYC).", "r²SCAN relaxation of the glass in our DFT code, 6 runs (125 atoms): 83 to 126 s each on 16 vCPUs (AMD EPYC).", "levels of the glass in our DFT code, once with HSE06 and twice with dielectric-dependent PBE0, 6 runs (125 atoms): 163 to 224 s each on 16 vCPUs (AMD EPYC)."]}